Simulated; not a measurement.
{"subject": "A step of wet etching: the Si–Si bond of Si(SiH₃)(OH)₂–SiH₃, attacked in water by F⁻, with 3 further water molecules", "context": "The cluster is a free molecule that stands for one site of silicon, with no lattice to hold it. The etchant is met in ammonium fluoride and buffered HF. Clusters and etchants are crossed systematically, so this needn't be a workable etch, and one step's rate isn't a film's etch rate.", "cluster_smiles": "O[Si:1](O)([SiH3])[SiH3:2]", "etchant_smiles": "[F-:3]", "numbered_atoms": "1 is the centre, 2 leaves it, and 3 or an atom like it attacks. Protons on N, O, S and halogens are free to move, so the names are of the starting forms.", "total_charge": -1, "method": {"search": "A learned potential (OrbMol-v2), with a correction for the solvent that we fitted to DFT, searched at random for the complexes, intermediates and saddles, with protons passing directly or by way of the other molecules. It kept only paths on which the named etchant breaks the named bond, though a water may bind the centre too, and which leave the cluster's other bonds whole. So an attack by another of the molecules, on another bond or on a capping group may be faster. Most of that search ran on a quicker network that we taught to copy the potential, which then refined the lowest. All structures are closed shells, so no path by way of radicals, or of the solid's own electrons and holes, was searched.", "structures_and_vibrations": "B3LYP-D4 in PySCF, in a C-PCM continuum of water with SMD's radii (but at least 2 Å for metals), then converged the lowest candidates, followed each saddle downhill to both its ends by relaxations in short steps, and gave the vibrations, by differences of its forces. Its basis is def2-SVP on H to F, and def2-TZVP on heavier atoms without the main groups' f functions, with diffuse functions on N, chalcogens and halogens. Every structure, vibration and energy here is from DFT or beyond. ", "energies": "Final energies are single points by PySCF, in the def2-TZVPD basis with density fitting, in SMD's continuum of water at 25 °C, with SMD18's radii for Br and I and at least 2 Å for each metal. Elements past Kr have def2's scalar-relativistic core potentials, and there is no other relativity, no spin–orbit coupling and no counterpoise correction. The second continuum is C-PCM, with 1.2 times the van der Waals radii (1.32 Å for H, and at least 2.4 Å for metals) and no surface tensions. The values in a vacuum are on the same structures. There most ions with two or more negative charges don't bind their last electrons, which only the basis holds in. CCSD(T) is a composite estimate of its basis limit in a vacuum, with ωB97M-V's solvation energy added: Hartree–Fock in quadruple zeta, MP2's correlation extrapolated from triple and quadruple zeta (both by PySCF), and Psi4's DLPNO-CCSD(T) less its local MP2 in triple zeta, with its normal cut-offs, but for a tight one on pairs and looser ones on triples. The bases are jun-cc-pV(n+d)Z for H, B to F and Al to Cl, cc-pwCVnZ for the d block, and aug-cc-pwCVnZ less its highest diffuse shell for the heavier p block, with core potentials from Cu on. The d block's outer cores and the heavier p block's d shells are correlated, and other cores are frozen. On 14 small reactions of ours, the local approximation was 0.014 eV (0.6% of their mean size) from canonical CCSD(T) on average, and at most 0.04 eV (3%), and bound every complex a little too weakly.", "charges_and_bond_orders": "Charges, Wiberg's bond orders (both in intrinsic atomic orbitals) and frontier levels are ωB97M-V's in SMD. Atoms are numbered by their lines in that point's own structure, and angles are in degrees.", "free_energies": "A free energy adds to each method's energy the zero-point and thermal terms of a rigid rotor and harmonic oscillator, with Grimme's free-rotor entropy for soft modes, at 1 mol/L. Each state is the lowest arrangement that was found for it, with no symmetry number or entropy of conformers, so values are for one bond. Changes of conformer and of hydrogen bonds, the moves of protons away from an intermediate's centre or within the reactants' and products' complexes, and a metal's uptake of water are all taken to be fast.", "barriers_and_rates": "The barrier is the largest rise in free energy along the path, from the separate reactants, their complex, or any intermediate that is reached before that rise's top. B3LYP-D4, with estimated thermal terms, judges which minima off the path are so reached. But where such a minimum seemed deep enough to raise the barrier, and its way in lay within about 30 kJ/mol of that top, ωB97M-V at 25 °C settles it for all methods. Every method's barrier is along the path that is lowest by ωB97M-V, which needn't be its own lowest. Rates are Eyring's, with no tunnelling or recrossing. The continuum is that of pure water at 25 °C at every temperature, which is a rough stand-in for a hot or concentrated bath, and its own entropy is counted in the energy. Bringing molecules together costs a gas's entropy here, so a barrier from the separate reactants probably grows too fast with temperature, by roughly 15 kJ/mol in 100 K, and these rates give no reliable activation energy."}, "known_errors": "These calculations missed their check against measurements, in every method. On 31 measured rates of molecules in water, ωB97M-V's barriers are 13 kJ/mol (17%) off on average, which is over a hundredfold in rate. It orders 49 of 53 clearly different pairs of molecules' rates rightly, but its differences are about as far off as the measured ones are large. Against 19 etch rates of Si, Ge and their compounds, each taken as one site's barrier, it's 27 kJ/mol (30%) off, and orders only 16 of 21 clear pairs rightly, so it doesn't predict selectivities. Its 22 activation energies are 30 kJ/mol (51%) too low on average. No molecule tested an oxidation, fluoride's attack on Si, or any bond of Si or Ge but Si–O, and nothing tested HfO₂, ZrO₂, a low-k film or any III–V compound but AlN. For Si–Si and Si–H bonds, ωB97M-V's barriers are 4 kJ/mol (5%) off on average against five etch rates of silicon, in baths with no oxidant. In our own tests, three new searches in place of the one, with an earlier and less thorough way of following them up, moved 102 barriers by 4 kJ/mol (6%) on average, 13 of them by over 10, and by at most 26. Converging and vibrating the structures again in a triple-zeta basis on every atom moved 21 smaller cases' barriers by 1.2 kJ/mol (1.4%) on average, and by at most 4. The forces leave out the grid's response. Adding it, on a finer grid, moved 34 structures' free energies by 0.3 kJ/mol on average (0.4% of a typical barrier), and by at most 3.", "separate_reactants": {"about": "The zero of every level is the cluster alone at 1 mol/L, and the etchant together with its waters at 1 mol/L, each in the continuum.", "cluster": {"centre": "Si2", "centre's_charge": 1.08, "centre's_neighbours": [{"atoms": "Si2–Si5", "group": "SiH₃, which leaves", "length_ang": 2.353, "bond_order": 0.93, "charge": 0.33}, {"atoms": "Si2–O1", "group": "OH", "length_ang": 1.664, "bond_order": 0.75, "charge": -0.91, "hydrogen_bonds_accepted": 0, "angle_from_the_leaving_atom": 111}, {"atoms": "Si2–O3", "group": "OH", "length_ang": 1.664, "bond_order": 0.75, "charge": -0.91, "hydrogen_bonds_accepted": 0, "angle_from_the_leaving_atom": 104}, {"atoms": "Si2–Si4", "group": "SiH₃", "length_ang": 2.353, "bond_order": 0.93, "charge": 0.33, "angle_from_the_leaving_atom": 115}], "highest_filled_eV": -9.265, "lowest_empty_eV": 0.773}, "etchant_with_its_waters": {"molecules": "F⁻ + 3 H₂O", "highest_filled_eV": -11.043, "imaginary_modes_counted_as_real_per_cm": ["44i"]}}, "mechanism": "associative: the centre takes a new group, and the bond breaks afterwards", "lowest_path_found": [{"point": "the reactants' complex", "molecules": "Si₃H₈O₂ + F⁻ + 3 H₂O", "free_energy_at_25_C_kJ_per_mol": {"ωB97M-V": 16.5, "PBE0-D3(BJ)": 10.4, "r²SCAN-D4": 5.3, "LC-ωPBE-D3(BJ)": 21.0, "CCSD(T)": 20.1, "ωB97M-V in C-PCM": 10.8}, "energy_without_thermal_terms_by_ωB97M-V_kJ_per_mol": -57.6, "centre": "Si2", "centre's_charge": 1.09, "centre's_neighbours": [{"atoms": "Si2–Si5", "group": "SiH₃, which leaves", "length_ang": 2.365, "bond_order": 0.9, "charge": 0.28}, {"atoms": "Si2–O1", "group": "OH", "length_ang": 1.654, "bond_order": 0.77, "charge": -0.94, "hydrogen_bonds_accepted": 0, "angle_from_the_leaving_atom": 110}, {"atoms": "Si2–O3", "group": "OH", "length_ang": 1.646, "bond_order": 0.79, "charge": -0.95, "hydrogen_bonds_accepted": 0, "angle_from_the_leaving_atom": 111}, {"atoms": "Si2–Si4", "group": "SiH₃", "length_ang": 2.353, "bond_order": 0.94, "charge": 0.34, "angle_from_the_leaving_atom": 110}]}, {"point": "saddle 1", "what": "Between the two ends of its descents, Si2–F6 forms.", "unstable_mode_per_cm": "39i", "that_mode_mostly_changes": ["Si2–F6"], "free_energy_at_25_C_kJ_per_mol": {"ωB97M-V": 39.1, "PBE0-D3(BJ)": 45.7, "r²SCAN-D4": 38.8, "LC-ωPBE-D3(BJ)": 47.4, "CCSD(T)": 47.7, "ωB97M-V in C-PCM": 36.6}, "energy_without_thermal_terms_by_ωB97M-V_kJ_per_mol": -33.8, "centre": "Si2", "centre's_charge": 1.09, "centre's_neighbours": [{"atoms": "Si2–Si5", "group": "SiH₃, which leaves", "length_ang": 2.338, "bond_order": 0.94, "charge": 0.35}, {"atoms": "Si2–O1", "group": "OH", "length_ang": 1.683, "bond_order": 0.71, "charge": -0.95, "hydrogen_bonds_accepted": 0, "angle_from_the_leaving_atom": 103}, {"atoms": "Si2–O3", "group": "OH", "length_ang": 1.695, "bond_order": 0.67, "charge": -0.89, "hydrogen_bonds_accepted": 1, "angle_from_the_leaving_atom": 115}, {"atoms": "Si2–Si4", "group": "SiH₃", "length_ang": 2.344, "bond_order": 0.91, "charge": 0.31, "angle_from_the_leaving_atom": 117}, {"atoms": "Si2–F6", "group": "F", "length_ang": 2.332, "bond_order": 0.15, "charge": -0.72, "hydrogen_bonds_accepted": 1, "angle_from_the_leaving_atom": 76}]}, {"point": "intermediate 1", "what": "an adduct", "molecules": "Si₃H₈O₂F⁻ + 3 H₂O", "free_energy_at_25_C_kJ_per_mol": {"ωB97M-V": 26.0, "PBE0-D3(BJ)": 33.1, "r²SCAN-D4": 26.8, "LC-ωPBE-D3(BJ)": 34.9, "CCSD(T)": 32.2, "ωB97M-V in C-PCM": 21.6}, "energy_without_thermal_terms_by_ωB97M-V_kJ_per_mol": -48.0, "centre": "Si2", "centre's_charge": 1.15, "centre's_neighbours": [{"atoms": "Si2–Si5", "group": "SiH₃, which leaves", "length_ang": 2.359, "bond_order": 0.9, "charge": 0.29}, {"atoms": "Si2–O1", "group": "OH", "length_ang": 1.706, "bond_order": 0.67, "charge": -0.88, "hydrogen_bonds_accepted": 1, "angle_from_the_leaving_atom": 120}, {"atoms": "Si2–O3", "group": "OH", "length_ang": 1.802, "bond_order": 0.52, "charge": -0.87, "hydrogen_bonds_accepted": 2, "angle_from_the_leaving_atom": 92}, {"atoms": "Si2–Si4", "group": "SiH₃", "length_ang": 2.36, "bond_order": 0.9, "charge": 0.29, "angle_from_the_leaving_atom": 122}, {"atoms": "Si2–F6", "group": "F", "length_ang": 1.81, "bond_order": 0.4, "charge": -0.68, "hydrogen_bonds_accepted": 0, "angle_from_the_leaving_atom": 86}]}, {"point": "saddle 2", "what": "Between the two ends of its descents, Si2–Si5 breaks.", "unstable_mode_per_cm": "73i", "that_mode_mostly_changes": ["Si2–Si5"], "free_energy_at_25_C_kJ_per_mol": {"ωB97M-V": 42.4, "PBE0-D3(BJ)": 48.8, "r²SCAN-D4": 42.5, "LC-ωPBE-D3(BJ)": 67.0, "CCSD(T)": 50.5, "ωB97M-V in C-PCM": 31.2}, "energy_without_thermal_terms_by_ωB97M-V_kJ_per_mol": -26.7, "centre": "Si2", "centre's_charge": 1.49, "centre's_neighbours": [{"atoms": "Si2–Si5", "group": "SiH₃, which leaves", "length_ang": 3.181, "bond_order": 0.25, "charge": -0.24}, {"atoms": "Si2–O1", "group": "OH", "length_ang": 1.637, "bond_order": 0.78, "charge": -0.93, "hydrogen_bonds_accepted": 0, "angle_from_the_leaving_atom": 86}, {"atoms": "Si2–O3", "group": "OH", "length_ang": 1.673, "bond_order": 0.69, "charge": -0.88, "hydrogen_bonds_accepted": 1, "angle_from_the_leaving_atom": 82}, {"atoms": "Si2–Si4", "group": "SiH₃", "length_ang": 2.324, "bond_order": 0.92, "charge": 0.3, "angle_from_the_leaving_atom": 75}, {"atoms": "Si2–F6", "group": "F", "length_ang": 1.66, "bond_order": 0.54, "charge": -0.62, "hydrogen_bonds_accepted": 0, "angle_from_the_leaving_atom": 175}]}, {"point": "intermediate 2", "what": "an intermediate with the bond broken and a new group on the centre", "molecules": "Si₂H₅O₂F + SiH₃⁻ + 3 H₂O", "free_energy_at_25_C_kJ_per_mol": {"ωB97M-V": 21.9, "PBE0-D3(BJ)": 25.5, "r²SCAN-D4": 16.5, "LC-ωPBE-D3(BJ)": 45.9, "CCSD(T)": 28.9, "ωB97M-V in C-PCM": 11.2}, "energy_without_thermal_terms_by_ωB97M-V_kJ_per_mol": -42.8, "centre": "Si2", "centre's_charge": 1.59, "centre's_neighbours": [{"atoms": "Si2–Si5", "group": "SiH₃, which leaves", "length_ang": 4.144, "bond_order": 0, "charge": -0.24}, {"atoms": "Si2–O1", "group": "OH", "length_ang": 1.631, "bond_order": 0.78, "charge": -0.94, "hydrogen_bonds_accepted": 0, "angle_from_the_leaving_atom": 123}, {"atoms": "Si2–O3", "group": "OH", "length_ang": 1.634, "bond_order": 0.77, "charge": -0.92, "hydrogen_bonds_accepted": 1, "angle_from_the_leaving_atom": 45}, {"atoms": "Si2–Si4", "group": "SiH₃", "length_ang": 2.341, "bond_order": 0.9, "charge": 0.27, "angle_from_the_leaving_atom": 68}, {"atoms": "Si2–F6", "group": "F", "length_ang": 1.628, "bond_order": 0.6, "charge": -0.59, "hydrogen_bonds_accepted": 0, "angle_from_the_leaving_atom": 132}]}, {"point": "saddle 3", "what": "Between the two ends of its descents, H10 moves from O1 to Si5.", "unstable_mode_per_cm": "880i", "that_mode_mostly_changes": ["Si5–H10", "O1–H10"], "free_energy_at_25_C_kJ_per_mol": {"ωB97M-V": 24.2, "PBE0-D3(BJ)": 25.1, "r²SCAN-D4": 11.7, "LC-ωPBE-D3(BJ)": 45.4, "CCSD(T)": 31.3, "ωB97M-V in C-PCM": 14.0}, "energy_without_thermal_terms_by_ωB97M-V_kJ_per_mol": -33.3, "centre": "Si2", "centre's_charge": 1.58, "centre's_neighbours": [{"atoms": "Si2–Si5", "group": "SiH₃, which leaves", "length_ang": 4.09, "bond_order": 0, "charge": -0.09}, {"atoms": "Si2–O1", "group": "OH", "length_ang": 1.618, "bond_order": 0.83, "charge": -0.96, "hydrogen_bonds_accepted": 1, "angle_from_the_leaving_atom": 42}, {"atoms": "Si2–O3", "group": "OH", "length_ang": 1.638, "bond_order": 0.77, "charge": -0.95, "hydrogen_bonds_accepted": 0, "angle_from_the_leaving_atom": 123}, {"atoms": "Si2–Si4", "group": "SiH₃", "length_ang": 2.343, "bond_order": 0.89, "charge": 0.26, "angle_from_the_leaving_atom": 71}, {"atoms": "Si2–F6", "group": "F", "length_ang": 1.633, "bond_order": 0.59, "charge": -0.6, "hydrogen_bonds_accepted": 0, "angle_from_the_leaving_atom": 132}], "other_changing_bonds": [{"atoms": "O1–H10", "length_ang": 1.163, "bond_order": 0.46}, {"atoms": "Si5–H10", "length_ang": 1.924, "bond_order": 0.45}]}, {"point": "the products' complex", "molecules": "Si₂H₄O₂F⁻ + SiH₄ + 3 H₂O", "free_energy_at_25_C_kJ_per_mol": {"ωB97M-V": -89.3, "PBE0-D3(BJ)": -70.7, "r²SCAN-D4": -88.6, "LC-ωPBE-D3(BJ)": -70.9, "CCSD(T)": -85.3, "ωB97M-V in C-PCM": -92.0}, "energy_without_thermal_terms_by_ωB97M-V_kJ_per_mol": -148.2, "centre": "Si2", "centre's_charge": 1.55, "centre's_neighbours": [{"atoms": "Si2–Si5", "group": "SiH₄, which leaves", "length_ang": 4.153, "bond_order": 0, "charge": 0.57}, {"atoms": "Si2–O1", "group": "O", "length_ang": 1.583, "bond_order": 0.99, "charge": -1.07, "hydrogen_bonds_accepted": 2}, {"atoms": "Si2–O3", "group": "OH", "length_ang": 1.649, "bond_order": 0.75, "charge": -0.95, "hydrogen_bonds_accepted": 0}, {"atoms": "Si2–Si4", "group": "SiH₃", "length_ang": 2.347, "bond_order": 0.88, "charge": 0.25}, {"atoms": "Si2–F6", "group": "F", "length_ang": 1.654, "bond_order": 0.55, "charge": -0.62, "hydrogen_bonds_accepted": 0}]}], "barrier": {"at_25_C_kJ_per_mol": {"ωB97M-V": 42.4, "PBE0-D3(BJ)": 48.8, "r²SCAN-D4": 42.5, "LC-ωPBE-D3(BJ)": 67.0, "CCSD(T)": 50.5, "ωB97M-V in C-PCM": 36.6}, "range_over_the_methods_kJ_per_mol": 30.4, "that_range_as_percent_of_ωB97M-V's_barrier": 72, "by_ωB97M-V_it_runs": "from the separate reactants to saddle 2", "its_parts_by_ωB97M-V_kJ_per_mol": {"energy_in_a_vacuum": -89.1, "the_continuum": 62.4, "zero_point_energy": 9.7, "thermal_enthalpy": -3.6, "minus_T_times_entropy": 63.0}, "the_same_rise_by_the_structures'_B3LYP-D4_kJ_per_mol": 65.7}, "rates": [{"celsius": 25, "barrier_by_ωB97M-V_kJ_per_mol": 42.4, "log10_of_the_rate_per_second_with_1_mol_per_L_of_etchant": {"ωB97M-V": 5.4, "PBE0-D3(BJ)": 4.2, "r²SCAN-D4": 5.4, "LC-ωPBE-D3(BJ)": 1.0, "CCSD(T)": 3.9, "ωB97M-V in C-PCM": 6.4}, "log10_of_the_dilute_rate_constant_from_the_separate_reactants_by_ωB97M-V_L_per_mol_s": 5.4}, {"celsius": 80, "barrier_by_ωB97M-V_kJ_per_mol": 53.6, "log10_of_the_rate_per_second_with_1_mol_per_L_of_etchant": {"ωB97M-V": 4.9, "PBE0-D3(BJ)": 4.0, "r²SCAN-D4": 4.9, "LC-ωPBE-D3(BJ)": 1.3, "CCSD(T)": 3.7, "ωB97M-V in C-PCM": 5.8}}], "net_reaction": {"about": "That bond's reaction with the neutral reagent, between separate molecules in the continuum with no explicit water, each at 1 mol/L but for water, which is pure. Against eight measured equilibria, ωB97M-V's net reactions are 28 kJ/mol (109%) too favourable for the four in which HF replaces a borate's OH, and 6 (47%) off on average for the rest. Against the NBS tables (Wagman et al., J. Phys. Chem. Ref. Data 11, Suppl. 2, 1982), ωB97M-V in SMD hydrates a lone HF 14 kJ/mol (43%) too weakly, and a water 4 kJ/mol (16%) too strongly, which by itself makes the side with HF too high.", "smiles": "F + O[Si](O)([SiH3])[SiH3] >> O[Si](O)(F)[SiH3] + [SiH4]", "free_energy_at_25_C_kJ_per_mol": {"ωB97M-V": -163.4, "PBE0-D3(BJ)": -140.1, "r²SCAN-D4": -158.7, "LC-ωPBE-D3(BJ)": -147.7, "CCSD(T)": -158.3, "ωB97M-V in C-PCM": -165.0}, "energy_without_thermal_terms_by_ωB97M-V_kJ_per_mol": -156.4}, "starts_in_the_search": 9239, "series": ["Si–SiH₃, with OH or SiH₃ on the centre, in which what changes is the number of SiH₃ groups on the centre", "Si(SiH₃)–SiH₃, with H or OH on the centre, in which what changes is the number of OH groups on the centre", "Si(SiH₃)–SiH₃, with OH or F on the centre, in which what changes is the number of F groups on the centre", "M(OH)₂ with two M′H₃ groups, one of which leaves, in which what changes is the elements M and M′", "Si(SiH₃)(OH)₂–SiH₃ with each etchant"], "structures_ang": {"the separate cluster": ["O -1.272 -1.494 0.429", "Si -0.250 -0.180 0.429", "O -0.117 0.490 1.946", "Si -1.259 1.321 -1.077", "Si 1.951 -0.820 -0.104", "H -1.014 -2.288 0.924", "H -0.899 0.903 2.347", "H -2.605 1.724 -0.587", "H -0.422 2.542 -1.217", "H -1.409 0.693 -2.417", "H 2.867 0.349 -0.034", "H 1.998 -1.378 -1.482", "H 2.433 -1.861 0.844"], "the reactants' complex": ["O 1.117 -0.103 1.299", "Si 1.218 -0.428 -0.319", "O 0.665 0.804 -1.260", "Si 3.511 -0.660 -0.793", "Si 0.065 -2.432 -0.813", "F -1.743 1.547 -1.116", "O -1.325 3.081 0.956", "O -1.251 0.641 2.303", "O -3.079 -0.122 0.358", "H 0.224 0.120 1.691", "H -0.311 1.076 -1.221", "H 4.255 0.597 -0.501", "H 4.111 -1.752 0.021", "H 3.718 -0.996 -2.228", "H -1.384 -2.375 -0.472", "H 0.171 -2.758 -2.263", "H 0.654 -3.572 -0.054", "H -0.457 3.495 0.840", "H -1.478 2.559 0.120", "H -1.933 0.236 1.716", "H -1.231 1.575 1.987", "H -2.594 0.483 -0.272", "H -2.919 -1.016 0.022"], "saddle 1": ["O -1.880 -0.403 -0.866", "Si -0.535 0.338 -0.177", "O 0.710 -0.323 -1.118", "Si -0.412 -0.383 2.050", "Si -0.934 2.612 -0.551", "F 1.339 1.410 0.705", "O -1.869 -3.138 -0.396", "O 3.085 2.798 -0.592", "O 0.829 -3.068 -0.906", "H -1.959 -1.375 -0.711", "H 1.554 0.060 -0.821", "H 0.875 -1.079 2.331", "H -1.496 -1.347 2.414", "H -0.535 0.752 3.006", "H -2.228 2.871 -1.254", "H -0.994 3.366 0.730", "H 0.133 3.221 -1.392", "H -2.017 -3.286 0.550", "H -0.892 -3.226 -0.519", "H 2.578 3.289 -1.255", "H 2.395 2.270 -0.094", "H 0.871 -2.085 -0.997", "H 1.383 -3.272 -0.137"], "intermediate 1": ["O 0.376 0.016 -2.136", "Si -0.651 -0.161 -0.785", "O 0.405 0.920 0.196", "Si -2.555 1.230 -0.677", "Si -0.345 -1.958 0.711", "F -1.668 -1.314 -1.740", "O -0.516 1.324 2.751", "O 3.005 -0.861 -1.661", "O 2.898 0.179 0.965", "H 0.041 -0.461 -2.911", "H 0.530 1.806 -0.181", "H -2.284 2.614 -0.182", "H -3.576 0.654 0.249", "H -3.232 1.374 -2.000", "H 0.185 -3.153 -0.009", "H 0.574 -1.713 1.860", "H -1.651 -2.379 1.300", "H -1.314 1.864 2.657", "H -0.189 1.199 1.826", "H 2.098 -0.561 -1.890", "H 3.103 -0.571 -0.728", "H 1.970 0.448 0.734", "H 2.796 -0.497 1.651"], "saddle 2": ["O -1.043 0.259 -1.363", "Si -0.114 1.462 -0.754", "O 1.435 1.022 -0.298", "Si -1.143 3.206 0.386", "Si -0.807 0.273 2.114", "F 0.319 2.184 -2.185", "O 1.301 -2.925 0.024", "O -1.301 -2.218 -0.363", "O 2.642 -1.132 -1.565", "H -1.152 -0.615 -0.903", "H 1.418 0.678 0.614", "H -2.438 2.773 0.970", "H -1.431 4.396 -0.479", "H -0.253 3.677 1.479", "H -2.263 -0.161 2.058", "H -0.215 -1.013 2.678", "H -0.867 1.064 3.415", "H 1.521 -3.829 -0.248", "H 1.817 -2.338 -0.585", "H -0.370 -2.529 -0.222", "H -1.638 -2.760 -1.092", "H 2.339 -1.165 -2.486", "H 2.244 -0.309 -1.197"], "intermediate 2": ["O 0.242 -2.520 -0.517", "Si 1.206 -1.577 0.402", "O 0.377 -0.758 1.547", "Si 2.589 -0.178 -0.867", "Si 0.397 2.423 1.118", "F 2.118 -2.668 1.195", "O -1.239 -1.198 -2.286", "O -2.366 0.676 -0.674", "O -2.384 -0.973 1.535", "H -0.327 -2.059 -1.201", "H 0.427 0.284 1.490", "H 3.380 -0.998 -1.824", "H 1.752 0.773 -1.643", "H 3.527 0.585 -0.006", "H -0.096 3.440 2.140", "H -0.583 2.792 0.001", "H 1.584 3.214 0.589", "H -1.641 -0.458 -1.757", "H -0.666 -0.763 -2.936", "H -1.717 1.367 -0.444", "H -2.446 0.130 0.147", "H -1.404 -0.958 1.643", "H -2.732 -0.576 2.348"], "saddle 3": ["O 1.385 0.909 0.099", "Si 0.466 1.692 -0.977", "O 0.250 0.879 -2.382", "Si -1.567 2.396 -0.048", "Si 0.023 -0.071 2.687", "F 1.288 3.013 -1.472", "O -0.082 -2.600 -0.089", "O -1.276 -1.305 -2.162", "O 2.403 -1.525 -0.551", "H 0.888 0.593 1.102", "H -1.246 -1.899 -2.927", "H -2.376 1.210 0.338", "H -2.349 3.189 -1.036", "H -1.353 3.233 1.161", "H -1.054 0.736 3.382", "H -0.754 -1.360 2.451", "H 0.847 -0.501 3.884", "H -0.368 -2.184 0.744", "H 0.849 -2.285 -0.213", "H -0.879 -1.823 -1.413", "H -0.304 0.049 -2.351", "H 2.123 -0.600 -0.329", "H 3.085 -1.745 0.101"], "the products' complex": ["O 1.134 0.466 -0.568", "Si -0.108 1.229 -1.184", "O -1.295 0.277 -1.816", "Si -1.115 2.789 0.252", "Si -0.740 -1.287 2.059", "F 0.378 2.150 -2.470", "O -0.766 -2.373 -2.078", "O 2.386 1.435 1.554", "O 1.724 -2.016 -1.079", "H -1.634 -0.885 0.950", "H -1.118 -0.695 -1.931", "H -1.612 2.141 1.496", "H -2.277 3.468 -0.390", "H -0.151 3.850 0.655", "H -1.543 -1.958 3.113", "H 0.289 -2.232 1.563", "H -0.084 -0.092 2.640", "H 0.171 -2.359 -1.745", "H -0.701 -2.636 -3.008", "H 1.902 1.069 0.756", "H 1.842 1.167 2.309", "H 1.519 -1.048 -0.856", "H 1.799 -2.461 -0.222"]}, "run_times": ["search by a learned potential (OrbMol-v2) plus a model of solvation, 3 runs (10 to 23 atoms): 25 to 912 s each on 16 vCPUs (AMD EPYC, Intel Xeon).", "convergence of saddles, with the descents to their ends, by B3LYP-D4 in C-PCM water, in PySCF, 4 runs (23 atoms): 483 to 1,157 s each on 8 vCPUs (AMD EPYC, Intel Xeon).", "relaxation of the lowest candidates by B3LYP-D4 in C-PCM water, in PySCF, 4 runs (23 atoms): 289 to 352 s each on 8 vCPUs (AMD EPYC, Intel Xeon).", "vibrations by B3LYP-D4 in C-PCM water, in PySCF, 7 runs (23 atoms): 465 to 533 s each on 16 vCPUs (AMD EPYC, Intel Xeon).", "relaxation of the lowest candidates by B3LYP-D4 in C-PCM water, in PySCF, 5 runs (2 to 13 atoms): 12 to 149 s each on 4 vCPUs (AMD EPYC, Intel Xeon).", "vibrations by B3LYP-D4 in C-PCM water, in PySCF, 5 runs (2 to 13 atoms): 7 to 368 s each on 4 vCPUs (AMD EPYC, Intel Xeon).", "search by a learned potential (OrbMol-v2) plus a model of solvation, 3 runs (2 to 10 atoms): 11 to 263 s each on 4 vCPUs (AMD EPYC).", "def2-TZVPD single points in PySCF, in four functionals in SMD water, and in ωB97M-V also in C-PCM and a vacuum, 12 runs (2 to 23 atoms): 11 to 722 s each on 4 vCPUs (AMD EPYC, Intel Xeon)."]}